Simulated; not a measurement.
{"formula": "LiBaGe2", "space_group": "Pnma", "property": "orbital make-up of the electronic states", "method": {"name": "r²SCAN, with Löwdin's projections of the states", "program": "our DFT code", "known_error": "In our tests on 61 crystals, our DFT code and VASP agreed within 0.05 eV on a centre and 1 point on a share nine times in ten, but another choice of orbitals often changes a share by 10 to 60% of itself, and typically moves a centre by 0.1 eV, or by 0.3 for an early metal's d and 0.7 for a metal's p."}, "notes": ["Our DFT code projects the states on free atoms' orbitals, made orthogonal by Löwdin's method, and our own script averages over energy, so counts and shares are approximate.", "A shell's centre is the mean energy of the middle 80% of its filled states, over all its element's atoms, and its marks are the means around their 10% and 90% points. Its count includes its share of the bonds, so a formally empty shell has one too.", "Energies are from the Fermi level, and states are counted down to −17 eV. A shell may have gaps between its marks, so its centre is a mean and needn't be a level. Weight in a distant band can pull a mark far out, and the centre too.", "Densities of states are of both spins, and are converged to about 5%, except beside narrow peaks and in dips. Those at the Fermi level are averaged over about 0.1 eV, so beside a steep edge they take in its tail.", "The rest of the states lies in shells that aren't named, such as most elements' outer s, or in no orbital, as between the atoms. Most metals' empty p shells aren't projected on, so their neighbours' counts and shares take in part of that weight.", "The empty d shell of Ba is projected on for the shares, and not for the counts.", "The d shell of Ba is wide enough to take in part of the neighbours' states, so its weight at the Fermi level can be too high.", "These states are calculated without spin–orbit coupling, which would split Ba 5p."], "structure": {"cell": {"a": 7.424, "b": 4.649, "c": 11.908}, "sites": [["Li", "4c", 0.1153, 0.25, 0.0636], ["Ba", "4c", 0.134, 0.25, 0.36], ["Ge", "4c", 0.0348, 0.25, 0.8393], ["Ge", "4c", 0.2021, 0.25, 0.6537]], "relaxed_in": "r²SCAN", "starting_structure": "a calculated one from the Materials Project"}, "values": {"filled_shells": {"Ba 5p": {"electrons_per_atom": 6.0, "centre_eV": -13.67, "lower_mark_eV": -13.9, "upper_mark_eV": -13.1}, "Ge 4s": {"electrons_per_atom": 1.5, "centre_eV": -8.15, "lower_mark_eV": -10.3, "upper_mark_eV": -4.3}, "Ge 4p": {"electrons_per_atom": 3.4, "centre_eV": -2.19, "lower_mark_eV": -6.7, "upper_mark_eV": -0.7}}, "states_at_the_fermi_level_per_eV_per_atom": 0.22, "mean_states_per_eV_per_atom_in_ranges_from_the_fermi_level": {"−1.5 to 0 eV": 0.47, "−0.3 to 0 eV": 0.2, "0 to 0.3 eV": 0.27, "0 to 1.5 eV": 0.27}, "shares_at_the_fermi_level_percent": {"Ge 4p": 59, "Ba 5d": 33, "Ge 4s": 1, "the rest": 6}, "states_at_the_fermi_level_per_eV_per_atom_of_its_element": {"Ba 5d": 0.29, "Ge 4s": 0.006, "Ge 4p": 0.26}}, "ground_state": {"method": "r²SCAN", "program": "our DFT code", "energy_above_hull_meV_per_atom": 0, "magnetic_order": "none"}, "notes_on_the_results": {"notes": ["Within 1.5 eV of the Fermi level the density of states, per eV and atom and averaged over about 0.1 eV, is highest (0.72) at −1.15 eV. Within 1.5 eV of the Fermi level it is lowest (0.15) at +1.05 eV."]}, "run_times": {"this_property": ["Our DFT code, r²SCAN single point with density of states, 2 runs (16 atoms, 120 k-points, 756-point k-mesh for the density of states): 47 to 53 s each on 16 vCPUs (AMD EPYC).", "Of these, the runs added for the analysis of the shells (methods run: r²SCAN) used 14 vCPU-minutes.", "Of these, the runs added for the analysis of the Fermi level (methods run: r²SCAN) used 13 vCPU-minutes.", "A calculation may also rest on runs that weren't added for it."]}}